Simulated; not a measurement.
{"formula": "Ca2NpO5", "space_group": "C2/c", "property": "magnetic ground state among collinear orders", "method": {"name": "r²SCAN+U (U = 1 eV on Np)", "program": "dft", "known_error": "Our tests don't give its error for the magnetic order of a compound of Np or Pu, and it can choose the wrong order, or give one to a crystal that really has none."}, "notes": ["The moments are spins alone, and a site's is that within a sphere whose radius is about 0.4 of its atom's shortest bond.", "A label such as O2 counts that element's sites, in the structure's order.", "The values with spin–orbit coupling rest on a further run, with no atom moved and the spins started along c. All the others leave it out. A small change in an actinide's spin doesn't show that the coupling matters little.", "The moments on neptunium are the spins alone, without the orbital moment, which opposes the spin and is usually as large or larger. The real moments on neptunium, and their order, may be quite different, or they may vanish.", "With spin–orbit coupling a gap in r²SCAN+U is usually too narrow, so it needn't be nearer the real one than the gap without."], "caution": "Some of these results are doubtful; see the notes after them.", "values": {"magnetic_order": "antiferromagnetic", "kind_of_order_is_decided_in_this_method": false, "net_moment_μB_per_formula_unit": 0.0, "site_moments_μB": {"Np": [1.01, -1.01], "O2": [0.05, -0.05], "O3": [0.05, -0.05]}, "with_spin_orbit": {"sizes_of_spin_moments_μB": {"Np": 0.92}}, "without_it_on_the_same_k_points": {"sizes_of_spin_moments_μB": {"Np": 1.01}}, "list_of_orders": [{"order": "spins opposed in all of the Np–Np pairs at 3.96 Å, none at 5.61 Å, none at 6.28 Å and all at 6.58 Å", "energy_meV_per_magnetic_atom": -0.3}, {"order": "the ground state's order (spins opposed in all of the Np–Np pairs at 3.96 Å, none at 5.61 Å, all at 6.28 Å and none at 6.58 Å)", "energy_meV_per_magnetic_atom": -0.1}, {"order": "spins opposed in half of the Np–Np pairs at 3.96 Å, none at 5.61 Å, half at 6.28 Å and none at 6.58 Å", "energy_meV_per_magnetic_atom": 0.0}, {"order": "spins opposed in half of the Np–Np pairs at 3.96 Å, none at 5.61 Å, half at 6.28 Å and all at 6.58 Å", "energy_meV_per_magnetic_atom": 0.0}, {"order": "parallel spins", "energy_meV_per_magnetic_atom": 0}]}, "structure": {"cell": {"a": 11.899, "b": 5.605, "c": 7.928, "beta": 114.48}, "sites": [["Ca", "8f", 0.1375, 0.4997, 0.2563], ["Np", "4a", 0, 0, 0], ["O", "4e", 0, 0.1846, 0.25], ["O", "8f", 0.072, 0.3089, 0.9604], ["O", "8f", 0.1668, 0.1393, 0.6438]], "relaxed_in": "r²SCAN+U (U = 1 eV on Np)", "starting_structure": "a calculated one from the Alexandria database"}, "ground_state": {"method": "r²SCAN+U", "program": "dft", "energy_above_hull_meV_per_atom": 12}, "notes_on_the_results": {"notes": ["By their coarse meshes of k-points, the list's energies can be several meV off.", "The lowest orders that were compared lie within 1 meV per magnetic atom of each other, so in this method the crystal would order only below about 10 K, if at all, unless other pairs of spins couple more strongly.", "Another structure of this formula, one built by analogy in space group P2_1/c, lies 12 meV per atom below the crystal.", "The magnetic order is undecided, since the lowest states are too close to rank with confidence. One of them has a net moment of 1.0 μB per formula unit, and the values are for another. Spins are opposed in all of the Np–Np pairs at 3.96 Å and in none at 5.61 Å. The spins form alternating (001) layers, 3.6 Å apart.", "This is the lowest state found from nine collinear starts. The list's distances and energies, per Np, are from rougher runs with fewer k-points, on the structure relaxed from parallel spins. With the full k-points, and relaxed only where that promised a gain, this state lies 0.1 meV per Np below parallel spins. Relaxing this order promised next to no gain, so its structure is the one to which the parallel start relaxed. The order that is lowest in the list has no final run to set against this one, so the pattern of the opposed spins is in doubt. The gap depends on the order: in r²SCAN+U and on the same k-points, another state, with a net moment of 1.0 μB per formula unit, has a gap that is 0.17 eV narrower. The list leaves out further states, from 0.0 up.", "The electrons with a U may settle in several states, and this is the lowest that a search found in this cell."]}}